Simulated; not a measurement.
{"formula": "MnZn6", "space_group": "Fm-3m", "property": "altermagnetism and spin splitting", "method": {"name": "r²SCAN", "program": "dft", "known_error": "Its classing of a given order agreed with a second analysis for all 137 antiferromagnets in our tests, so it is as sure as the calculated order and structure."}, "notes": ["The remaining notes are on the crystal's structure and ground state.", "r²SCAN can give a metal moments that are too large, or that the real one lacks, and can choose the wrong order."], "caution": "The crystal's structure or ground state is in some doubt; see the notes after the results.", "values": {"is_altermagnet": false, "largest_spin_moment_within_a_sphere_μB": 3.15}, "structure": {"cell": {"a": 7.492}, "sites": [["Mn", "4a", 0, 0, 0], ["Zn", "24d", 0, 0.25, 0.25]], "relaxed_in": "r²SCAN", "starting_structure": "a calculated one, made by putting other elements into a structure from the Materials Project or the Crystallography Open Database and relaxing it with the learned potential PET-OMat"}, "ground_state": {"method": "r²SCAN", "program": "dft", "energy_above_hull_meV_per_atom": 19, "magnetic_order": "antiferromagnetic"}, "notes_on_the_results": {"notes": ["In the calculated order, spins are opposed in 2/3 of the Mn–Mn pairs at 5.30 Å and in none at 7.49 Å. The real crystal's pattern can be another.", "It isn't an altermagnet, since a translation takes one spin's atoms to the other's, which makes the two spins' bands the same at every k-point. None of the orders that were searched is one.", "The remaining notes are on the crystal's structure and ground state.", "In its magnetic order, a distortion strains the crystal by up to 2.6%, which is averaged out in the structure that is given."]}}